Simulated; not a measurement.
{"title": "Selective deposition: binding and first reactions of HfCl₄ [hafnium tetrachloride] on TiN(111), with a full layer of F in the places of the next N", "notation": "A star marks what is bound to the surface.", "series": [{"series": "Selective deposition: HfCl₄ [hafnium tetrachloride] on each surface", "what_changes": "the surface"}, {"series": "Selective deposition: each precursor on TiN(111), with a full layer of F in the places of the next N", "what_changes": "the precursor"}], "method": {"slab": "The slab was cut from the bulk crystal, with 7 atomic layers, of which 4 are Ti. The lowest 3 are held at the bulk's places. A held layer of O covers its back. For this record DFT relaxed all but the 48 held atoms of the slab's 108 (Ti₄₈N₃₆O₁₂F₁₂), in a periodic cell of 10.35 by 10.35 Å at 120° (0.93 nm²) that is 27.5 Å high.", "dft": "Plane-wave PAW DFT, with a cutoff of 570 eV (around which the plane waves fade out), a 3×3 mesh of k-points shifted from Γ by 0.5 and 0.5 of a step, Gaussian smearing of 0.2 eV and a dipole correction. Each gas is one molecule in a box, at the same cutoff. Structures were converged on r²SCAN+rVV10's own forces, to 0.03 eV/Å unless a doubt says otherwise, by our optimiser, in which a learned potential only chooses the next point. Each energy is then a single point with a search for lower electronic states, magnetic ones included. The values in optB88-vdW, rev-vdW-DF2 and RPBE are such single points on r²SCAN+rVV10's structures, and not those methods' own minima or saddles. RPBE has no dispersion term, so can put a state that dispersion binds, as it does a large adsorbed molecule, far too high.", "search_for_poses": "Poses of the whole molecule were proposed by the learned potential PET-MAD-S 1.6.0 and another learned potential, from 208 starts and by brief heating. DFT relaxed 6 of the lowest. The bound state is the lowest that stayed whole, of those and of the reactions' own starts, and a lower one may exist.", "search_for_reactions": "The sorts of reaction were chosen by rule, from the molecule's groups and the face's sites. Each was searched with the potential PET-MAD (PET-MAD-S 1.6, learned from r²SCAN without spin), with D3(BJ) added, from many docked starts at a few sites of each kind and from the lowest poses, by climbing from half-made bonds and by driving them. DFT followed the likeliest paths of the likeliest sorts, going by their tops and by how firmly their products are held. A product is its own path's, and a lower one may lie at another site. A saddle has a negative curvature in DFT, and was followed down on both sides. No barrier was searched for between the gas, the bound state and a path's own start. A lower path, or another reaction altogether, may exist.", "warnings": "The optimiser's points go through the program's interface for dynamics, which can warn of a trajectory's energy whenever the search jumps to an unrelated structure. A real change of electronic state at a given structure shows against its single point, and is then listed as a doubt.", "states": "All of these are r²SCAN+rVV10's, unless a key names another method. An atom's number is its place in the cell, and a bonded neighbour is any atom within about 1.3 times the sum of the covalent radii, which at a saddle can be a mere contact. Energies count from the surface before the step, with any arriving gas far away. An imaginary wavenumber is from DFT's curvature along a direction that the optimiser's model gave, so its size is a lower limit. Where a molecule has no bound empty level, its LUMO is a state of its box. The dipole is the whole cell's, and is positive where its positive end is on top. Lists of vibrations hold the other atoms still, and so can give a smaller imaginary one. Positions are those of the molecule and the atoms that hold it, with the vacuum along +z."}, "known_errors": ["This method's transition states missed our check against measurements: r²SCAN+rVV10 put 18 of 19, mostly of small molecules on silicon and metals, lower against the gas than experiments do, and was off by 0.38 eV on average (76% of their mean size, or 3.7 decades in a rate at 250 °C), and rev-vdW-DF2 by 0.30 eV (59%). A second check judged r²SCAN+rVV10's mean errors by pass marks that we fixed beforehand. Its measurements are mostly of small molecules, and its desorptions mostly of weakly bound ones, near 200 K. The 55 free-energy barriers to desorption from metals were 22% off, mostly too high, which passes, but is no better than guessing one value for all (rev-vdW-DF2 was 30% off, mostly too low, and misses). Without Au and Ag r²SCAN+rVV10's error is 32%, which would miss. The 31 on bare oxides and graphite were 18% off, which passes (rev-vdW-DF2 was 29% off, and misses). The 20 prefactors of desorption were 1.5 decades off, mostly too high, which only just passes, but is no better than guessing one value for all. The 16 free-energy barriers to a first reaction on metals were 26% off, mostly too low, which misses (rev-vdW-DF2 was 26% off, mostly too low, and misses). The 14 free-energy barriers to a layer's decomposition on metals were 51% off, mostly too high, which misses, and is no better than guessing one value for all (rev-vdW-DF2 was 50% off, and misses). The worst was four times too high, in a perfect layer that left its fragments no free site, and 3 more layers gave no value. The 10 chances that a precursor reacts at a collision were 4.2 decades off, too high in 8, which misses, and is no better than guessing one value for all (rev-vdW-DF2 was 4.0 decades off, too high in 8, and misses). About half of those references are our estimates from the dose that saturates a face, whereas the calculation is for its best site. The 12 chances that H₂ or CH₄ reacts at a collision with a metal were 1.6 decades off, too high in 12, which passes (rev-vdW-DF2 was 1.0 decades off, too high in 10, and passes). The 43 full layers' densities were 27% off, which misses. On metals the outcome was right for 42 of 43 molecules that react on heating, and 18 of 27 that leave whole, which misses. Another 5 of its slowest cases hadn't ended. No rate was checked for a precursor of Mo, Ru or Hf, on a native oxide, or for any precursor on a layer.", "In r²SCAN+rVV10, 39 bound states moved by 0.02 eV on average (1% of the binding), and by 0.2 eV at most. The tops of 34 fastest reactions moved by 0.11 eV (11% of the barrier): four were lower by 0.1 to 0.5 eV, and three were higher, the worst by 0.8 and 1.2 eV. Once a slower reaction's top fell by 0.5 eV, which made it the fastest. Both searches share their potentials and their rules for sites, so they can miss the same path.", "Outside the rates, energies are electronic ones, extrapolated to no smearing, with no zero-point, thermal or entropy terms and no spin–orbit coupling. They hold for this slab and coverage, and the slab's size wasn't varied for this case.", "The face is one ideal slab, without steps, defects or impurities other than any that its description names, and it carries one such molecule in each cell.", "These are calculated steps on ideal slabs, and no forecast of whether or where a film grows, even where the methods agree. A rule that we built on such steps called 22 of 50 published cases of selective deposition rightly (44%), where always saying “no selectivity” gets 25."], "doubts": ["The full, ordered layer is an idealised ending."], "binding": {"value": {"quantity": "adsorption energy, which is negative where it binds. With its sign turned it's the barrier to desorption, if none lies in the way of adsorption", "eV": {"r²SCAN+rVV10": -0.44, "optB88-vdW": -0.52, "rev-vdW-DF2": -0.34, "RPBE": 0.26}, "agreement": "The slab's 3 methods with dispersion agree on the sign, and span 0.18 eV, or 41% of r²SCAN+rVV10's value. RPBE, without dispersion, has the opposite sign to r²SCAN+rVV10."}, "relaxed_poses_above_the_lowest_in_r²SCAN+rVV10_eV": "0.00, 0.00, 0.01, 0.01, 0.02, 0.03. These are the relaxations' own energies, before any search for a lower magnetic state.", "held_by": "no bond or hydrogen bond, going by distances", "shortest_distances_Å": {"its Hf to the face's F": 3.47}, "states": {"the surface alone": {"bonded_neighbours_Å": {"F85": "Ti77 2.13, Ti76 2.13, Ti73 2.13", "F96": "Ti76 2.13, Ti84 2.13, Ti75 2.13"}, "bader_charges_e": {"F85": -0.79, "F96": -0.79}, "work_function_eV": 4.31, "dipole_e_Å": 0.85}, "the free molecule": {"bonded_neighbours_Å": {"Hf109": "Cl113 2.30, Cl112 2.30, Cl110 2.30, Cl111 2.30", "Cl113": "Hf109 2.30"}, "bader_charges_e": {"Hf109": 2.39, "Cl113": -0.6}, "homo_lumo_gap_eV": {"r²SCAN+rVV10": 5.88}}, "the bound molecule": {"bonded_neighbours_Å": {"F85": "Ti77 2.14, Ti76 2.15, Ti73 2.15", "F96": "Ti84 2.13, Ti75 2.13, Ti76 2.13", "Hf109": "Cl110 2.30, Cl111 2.30, Cl113 2.30, Cl112 2.30", "Cl113": "Hf109 2.30"}, "bader_charges_e": {"F85": -0.81, "F96": -0.79, "Hf109": 2.4, "Cl113": -0.59, "sum over the atoms from the gas": 0.03}, "work_function_eV": 4.39, "dipole_e_Å": 0.81}}, "vibrations": {"method": "r²SCAN+rVV10, harmonic, with imaginary wavenumbers written as negative", "moving_atoms": "Cl4Hf", "zero_point_energy_less_the_reactants_eV": 0.01, "wavenumbers_per_cm": [399, 393, 393, 382, 113, 113, 109, 103, 103, 41, 41, 30, 26, 14, 14]}, "positions_Å": "Ti73 -4.30 7.46 14.17; Ti75 -1.72 2.97 14.17; Ti76 -1.73 5.99 14.17; Ti77 -1.73 8.94 14.17; Ti84 -4.32 4.48 14.16; F85 -2.59 7.47 15.46; F96 -2.59 4.47 15.40; Hf109 -2.60 7.47 18.93; Cl110 -2.60 7.47 21.23; Cl111 -4.79 7.47 18.23; Cl112 -1.51 9.36 18.22; Cl113 -1.52 5.57 18.22"}, "reactions": [{"sort": "a swap of its Cl for the face's F", "equation": "F* + HfCl₄ → Cl* + HfFCl₃", "reacting_bonds": {"where_the_path's_search_began": "in place of a F atom bonded to three Ti", "bonds_to_form": ["Hf109–F93", "Cl110–Ti84"], "bonds_to_break": ["Hf109–Cl110"], "bonds_free_to_break_or_stay": ["F93–Ti80", "F93–Ti81", "F93–Ti84"]}, "outcome": "One saddle was found on the path.", "values": [{"quantity": "barrier, from the bound molecule to the highest saddle", "eV": {"r²SCAN+rVV10": 0.89, "optB88-vdW": 1.12, "rev-vdW-DF2": 1.14, "RPBE": 1.5}, "agreement": "The slab's 3 methods with dispersion span 0.25 eV, or 28% of r²SCAN+rVV10's value."}, {"quantity": "energy of the highest saddle, from the reactants apart", "eV": {"r²SCAN+rVV10": 0.45, "optB88-vdW": 0.6, "rev-vdW-DF2": 0.8, "RPBE": 1.76}, "agreement": "The slab's 3 methods with dispersion agree on the sign, and span 0.35 eV, or 78% of r²SCAN+rVV10's value. RPBE, without dispersion, has the same sign as r²SCAN+rVV10."}, {"quantity": "reaction energy with all the products on the surface, from the reactants apart", "eV": {"r²SCAN+rVV10": -0.73, "optB88-vdW": -0.7, "rev-vdW-DF2": -0.57, "RPBE": 0.06}, "agreement": "The slab's 3 methods with dispersion agree on the sign, and span 0.16 eV, or 22% of r²SCAN+rVV10's value. RPBE, without dispersion, has the opposite sign to r²SCAN+rVV10."}, {"quantity": "reaction energy with the by-product in the gas, from the reactants apart", "eV": {"r²SCAN+rVV10": -0.37, "optB88-vdW": -0.3, "rev-vdW-DF2": -0.32, "RPBE": -0.17}, "agreement": "The slab's 3 methods with dispersion agree on the sign, and span 0.07 eV, or 19% of r²SCAN+rVV10's value. RPBE, without dispersion, has the same sign as r²SCAN+rVV10."}, {"quantity": "desorption energy of the by-product, which includes the surface's relaxation afterwards, with no barrier searched for", "eV": {"r²SCAN+rVV10": 0.36, "optB88-vdW": 0.4, "rev-vdW-DF2": 0.25, "RPBE": -0.23}, "agreement": "The slab's 3 methods with dispersion agree on the sign, and span 0.15 eV, or 42% of r²SCAN+rVV10's value. RPBE, without dispersion, has the opposite sign to r²SCAN+rVV10."}], "states": [{"state": "the path's start", "is": "a minimum", "energy_eV": -0.43, "lengths_Å": {"Hf109–F93": 3.49, "Cl110–Ti84": 4.53, "Hf109–Cl110": 2.3, "F93–Ti80": 2.15, "F93–Ti81": 2.15, "F93–Ti84": 2.14}, "bonded_neighbours_Å": {"Ti80": "N65 2.03, N68 2.04, N67 2.04, F89 2.13, F92 2.13, F93 2.15", "Ti81": "N65 2.03, N69 2.04, N62 2.04, F86 2.13, F90 2.13, F93 2.15", "Ti84": "N68 2.03, N69 2.03, N72 2.05, F96 2.13, F94 2.13, F93 2.14", "F93": "Ti84 2.14, Ti80 2.15, Ti81 2.15", "Hf109": "Cl111 2.30, Cl113 2.30, Cl112 2.30, Cl110 2.30", "Cl110": "Hf109 2.30"}, "bader_charges_e": {"Ti80": 1.79, "Ti81": 1.79, "Ti84": 1.79, "F93": -0.81, "Hf109": 2.4, "Cl110": -0.59, "sum over the atoms from the gas": 0.03}, "work_function_eV": 4.39, "dipole_e_Å": 0.81}, {"state": "the saddle", "is": "a saddle", "energy_eV": 0.45, "lengths_Å": {"Hf109–F93": 2.07, "Cl110–Ti84": 3.02, "Hf109–Cl110": 2.45, "F93–Ti80": 1.99, "F93–Ti81": 3.25, "F93–Ti84": 3.26}, "angles_deg": {"Cl110–Hf109–F93": 71, "Ti80–F93–Hf109": 177, "Ti81–F93–Hf109": 116, "Ti84–F93–Hf109": 117, "Hf109–Cl110–Ti84": 114, "F93–Ti84–Cl110": 50}, "imaginary_wavenumber_per_cm": 43, "bonded_neighbours_Å": {"Ti80": "F93 1.99, F92 2.22, F89 2.23, N65 2.05, N68 2.06, N67 2.13", "Ti81": "N69 2.04, N65 2.06, N62 2.12, F86 2.12, F90 2.14", "Ti84": "N69 2.05, N68 2.06, N72 2.13, F96 2.13, F94 2.15", "F93": "Ti80 1.99, Hf109 2.07", "Hf109": "F93 2.07, Cl112 2.32, Cl113 2.32, Cl111 2.32, Cl110 2.45", "Cl110": "Hf109 2.45"}, "bader_charges_e": {"Ti80": 1.69, "Ti81": 1.62, "Ti84": 1.61, "F93": -0.77, "Hf109": 2.49, "Cl110": -0.65}, "work_function_eV": 5.58, "dipole_e_Å": 0.19}, {"state": "the path's end", "is": "a minimum", "energy_eV": -0.73, "lengths_Å": {"Hf109–F93": 1.87, "Cl110–Ti84": 2.48, "Hf109–Cl110": 3.77, "F93–Ti80": 3.82, "F93–Ti81": 5.53, "F93–Ti84": 5.49}, "bonded_neighbours_Å": {"Ti80": "N65 2.04, N68 2.04, N67 2.11, F89 2.15, F92 2.15, Cl110 2.48", "Ti81": "N65 2.04, N69 2.04, N62 2.12, F86 2.14, F90 2.15, Cl110 2.48", "Ti84": "N68 2.04, N69 2.04, N72 2.12, F94 2.15, F96 2.15, Cl110 2.48", "F93": "Hf109 1.87", "Hf109": "F93 1.87, Cl113 2.30, Cl111 2.31, Cl112 2.31", "Cl110": "Ti80 2.48, Ti81 2.48, Ti84 2.48"}, "bader_charges_e": {"Ti80": 1.7, "Ti81": 1.7, "Ti84": 1.7, "F93": -0.67, "Hf109": 2.5, "Cl110": -0.71}, "work_function_eV": 4.41, "dipole_e_Å": 0.79, "other_bonds_since_the_reactants": "Ti80–Cl110 and Ti81–Cl110 formed"}, {"state": "the surface after the step", "is": "a minimum", "lengths_Å": {"Cl110–Ti84": 2.47}, "bonded_neighbours_Å": {"Ti80": "N65 2.04, N68 2.04, N67 2.12, F89 2.15, F92 2.15, Cl110 2.47", "Ti81": "N65 2.04, N69 2.04, N62 2.12, F86 2.15, F90 2.15, Cl110 2.47", "Ti84": "N69 2.04, N68 2.04, N72 2.12, F96 2.15, F94 2.15, Cl110 2.47", "Cl110": "Ti84 2.47, Ti80 2.47, Ti81 2.47"}, "bader_charges_e": {"Ti80": 1.7, "Ti81": 1.7, "Ti84": 1.7, "Cl110": -0.69}, "work_function_eV": 4.32, "dipole_e_Å": 0.84, "other_bonds_since_the_reactants": "Ti80–Cl110 and Ti81–Cl110 formed"}, {"state": "the leaving gas", "is": "a molecule of HfCl₃F", "lengths_Å": {"Hf109–F93": 1.87}, "bonded_neighbours_Å": {"F93": "Hf109 1.87", "Hf109": "F93 1.87, Cl113 2.31, Cl111 2.31, Cl112 2.31"}, "bader_charges_e": {"F93": -0.67, "Hf109": 2.5}, "homo_lumo_gap_eV": {"r²SCAN+rVV10": 6.11}}], "vibrations_at_its_top": {"method": "r²SCAN+rVV10, harmonic, with imaginary wavenumbers written as negative", "moving_atoms": "Cl4FHf", "zero_point_energy_less_the_reactants_eV": 0.02, "wavenumbers_per_cm": [528, 378, 377, 370, 327, 276, 229, 145, 134, 120, 97, 90, 76, 68, 40, 21, 9, -16]}, "positions_Å": {"the saddle": "N62 1.76 2.99 13.10; N65 4.32 1.49 13.12; N67 6.88 0.03 13.12; N68 6.88 2.98 13.12; N69 4.31 4.49 13.10; N72 6.87 5.94 13.11; Ti80 5.99 1.56 14.31; Ti81 3.53 3.01 14.27; Ti84 5.97 4.41 14.29; F86 2.58 1.50 15.41; F89 5.10 -0.21 15.33; F90 2.48 4.52 15.35; F92 7.95 1.45 15.34; F93 5.79 1.82 16.27; F94 5.18 6.13 15.33; F96 7.77 4.49 15.42; Hf109 5.50 2.19 18.29; Cl110 4.67 4.11 17.01; Cl111 5.01 3.30 20.27; Cl112 4.11 0.33 18.44; Cl113 7.74 1.71 18.63", "the surface after the step": "N62 1.74 2.99 13.10; N65 4.31 1.49 13.08; N67 6.89 0.01 13.10; N68 6.90 2.99 13.08; N69 4.31 4.48 13.08; N72 6.89 5.96 13.10; Ti80 5.99 1.56 14.22; Ti81 3.54 2.98 14.22; Ti84 5.99 4.41 14.22; F86 2.54 1.47 15.39; F89 5.18 -0.05 15.39; F90 2.54 4.50 15.38; F92 7.80 1.47 15.38; F94 5.18 6.02 15.39; F96 7.80 4.51 15.39; Cl110 5.18 2.99 16.07"}}], "rates": {"about": "Rates are by transition-state theory, from each named method's energies on r²SCAN+rVV10's structures, with a value for each temperature. The spread is the range of the methods' logarithms. rev-vdW-DF2 and optB88-vdW are close kin, so their agreement shows little. Gases are ideal, with their translation, rigid rotation, symmetry number and spin. Calculated vibrations are r²SCAN+rVV10's harmonic ones, of the whole molecule and of the surface's light atoms that it engages. A small imaginary one counts as real, and any under 50 cm⁻¹ is raised to that. Every site is taken to cover 0.2 nm², to match the calculated one, to ignore its neighbours and to trap each molecule that strikes it while it's empty. Desorption follows from that by detailed balance. “At once” marks a constant over kT/h, about 10¹³ s⁻¹, where this theory fails and no spread is given. A reaction's rate is how fast an unreacted site is converted for good, if that were its only reaction. A product can fall back until its by-product leaves, or until a further step uses it up, which is assumed to take a second. Only the time that a site spends unreacted is counted, so a rate can exceed that step's. The rate includes the wait for a molecule, so it can't exceed the collisions, and methods that all reach that limit may still differ on the barrier. Tunnelling, other conformers and a weakly bound molecule's free gliding are left out, so the spread isn't the whole error. These are single steps on an ideal face, and not rates of growth.", "celsius": [150, 250, 350, 450], "gas_pressure_Pa": 10, "log10_collisions_with_a_site_per_second": [4.2, 4.1, 4.1, 4.0], "the_whole_molecule": {"vibrations": "calculated", "entropy_of_adsorption_J_per_mol_K_at_250_C_and_1_bar": -158, "desorption": {"log10_prefactor_per_second_at_250_C": 16.1, "arrhenius_activation_energy_eV_at_250_C": {"r²SCAN+rVV10": 0.32, "optB88-vdW": 0.41}, "log10_rate_constant_per_second": {"r²SCAN+rVV10": [12.3, 13.0, "at once", "at once"], "rev-vdW-DF2": ["at once", "at once", "at once", "at once"], "optB88-vdW": [11.3, 12.2, 12.8, "at once"]}}, "log10_share_of_sites_taken_if_it_did_not_react": {"r²SCAN+rVV10": [-8.1, -8.9, -9.4, -9.8], "rev-vdW-DF2": [-9.3, -9.9, -10.2, -10.5], "optB88-vdW": [-7.1, -8.1, -8.8, -9.2], "spread": [2.2, 1.8, 1.4, 1.3]}}, "reactions": [{"equation": "F* + HfCl₄ → Cl* + HfFCl₃", "vibrations": "calculated", "over_its_transition_state_from_the_bound_molecule": {"log10_prefactor_per_second_at_250_C": 11.8, "arrhenius_activation_energy_eV_at_250_C": {"r²SCAN+rVV10": 0.89, "rev-vdW-DF2": 1.14, "optB88-vdW": 1.12}, "log10_rate_constant_per_second": {"r²SCAN+rVV10": [1.2, 3.2, 4.6, 5.6], "rev-vdW-DF2": [-1.8, 0.8, 2.5, 3.8], "optB88-vdW": [-1.6, 1.0, 2.7, 4.0], "spread": [3.0, 2.4, 2.1, 1.8]}}, "log10_reverse_rate_constant_per_second": {"r²SCAN+rVV10": [-2.3, 0.4, 2.2, 3.5], "rev-vdW-DF2": [-4.5, -1.4, 0.7, 2.2], "optB88-vdW": [-3.7, -0.7, 1.3, 2.7], "spread": [2.2, 1.8, 1.5, 1.3]}, "desorption_of_its_by_product": "at once", "log10_chance_that_a_colliding_molecule_reacts_before_it_leaves": {"r²SCAN+rVV10": [-11.1, -9.8, -8.9, -8.3], "rev-vdW-DF2": [-15.3, -13.2, -11.8, -10.7], "optB88-vdW": [-12.8, -11.2, -10.1, -9.3], "spread": [4.2, 3.4, 2.9, 2.4]}, "log10_rate_per_site_per_second": {"r²SCAN+rVV10": [-6.9, -5.7, -4.9, -4.2], "rev-vdW-DF2": [-11.1, -9.1, -7.7, -6.7], "optB88-vdW": [-8.7, -7.1, -6.1, -5.3], "spread": [4.2, 3.4, 2.8, 2.5]}}]}, "run_times": ["placing of the adsorbate's starts, by geometry alone: 2 s on 4 vCPUs (Intel Xeon).", "relaxations with a learned potential, and not DFT, 2 runs (113 atoms): 2 to 17 s each on one shared H100.", "anneals by molecular dynamics, and relaxations with a learned potential, and not DFT, 2 runs (108 to 113 atoms): 46 to 76 s each on one shared H100.", "search for poses with the learned potential PET-MAD-S 1.6.0 and D3 (113 atoms): 674 s on 16 vCPUs (Intel Xeon).", "r²SCAN+rVV10 relaxation, with the learned potential PET-MAD choosing the steps, 10 runs (108 to 113 atoms): 138 to 1,427 s each on 16 vCPUs (AMD EPYC, Intel Xeon).", "r²SCAN+rVV10 single point, with a search for lower electronic states, 8 runs (108 to 113 atoms): 603 to 3,132 s each on 16 vCPUs (AMD EPYC, Intel Xeon).", "r²SCAN+rVV10 relaxation of a molecule in the DFT code, with the learned potential PET-MAD choosing the steps, 2 runs (5 atoms): 25 to 39 s each on 8 vCPUs (AMD EPYC).", "r²SCAN+rVV10 single point of a molecule in the DFT code, with a search for lower electronic states, 2 runs (5 atoms): 40 to 42 s each on 8 vCPUs (AMD EPYC).", "search for the step's paths with the learned potential PET-MAD and D3(BJ) (113 atoms): 3,140 s on 16 vCPUs (AMD EPYC).", "r²SCAN+rVV10 search for saddles and their ends in the DFT code, with the learned potential PET-MAD choosing the steps (113 atoms): 6,282 s on 32 vCPUs (Intel Xeon).", "rev-vdW-DF2 single point of a molecule in the DFT code, with a search for lower electronic states, 2 runs (5 atoms): 23 to 55 s each on 8 vCPUs (AMD EPYC, Intel Xeon).", "optB88-vdW single point of a molecule in the DFT code, with a search for lower electronic states, 2 runs (5 atoms): 22 to 61 s each on 8 vCPUs (AMD EPYC, Intel Xeon).", "RPBE single point of a molecule in the DFT code, with a search for lower electronic states, 2 runs (5 atoms): 10 to 12 s each on 8 vCPUs (AMD EPYC).", "rev-vdW-DF2 single point, with a search for lower electronic states, 2 runs (108 to 113 atoms): 343 to 946 s each on 16 vCPUs (AMD EPYC, Intel Xeon).", "optB88-vdW single point, with a search for lower electronic states, 2 runs (108 to 113 atoms): 282 to 924 s each on 16 vCPUs (AMD EPYC, Intel Xeon).", "RPBE single point, with a search for lower electronic states, 2 runs (108 to 113 atoms): 332 to 1,418 s each on 16 vCPUs (AMD EPYC, Intel Xeon).", "rev-vdW-DF2 single points on 4 structures in the DFT code, with a search for lower electronic states (113 atoms): 2,170 s on 16 vCPUs (AMD EPYC).", "optB88-vdW single points on 4 structures in the DFT code, with a search for lower electronic states (113 atoms): 4,334 s on 16 vCPUs (Intel Xeon).", "RPBE single points on 4 structures in the DFT code, with a search for lower electronic states (113 atoms): 1,775 s on 16 vCPUs (AMD EPYC).", "r²SCAN+rVV10 force constants by finite differences in the DFT code, 5 runs (108 to 113 atoms): 229 to 3,529 s each on 16 vCPUs (AMD EPYC, Intel Xeon).", "r²SCAN+rVV10 force constants by finite differences in the DFT code, 2 runs (5 atoms): 237 to 473 s each on 8 vCPUs (Intel Xeon)."]}